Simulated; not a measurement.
{"formula": "La9Y2Sc", "space_group": "P4/mmm", "property": "magnetic moments under pressure", "method": {"name": "r²SCAN, from cells of slightly less and more volume with the shape and atoms relaxed, at 0 K", "program": "dft", "known_error": "In our tests of r²SCAN on three strongly magnetic metals, the net moment's fall with pressure was within 12% of the measured one in two of them, but three times too small in YFe₂, and in 29 crystals whose d ln m/d ln V was 1 or more, another meta-GGA found no magnetic order in half, and typically differed by a factor of two in the rest."}, "notes": ["The remaining notes are on the crystal's structure and ground state.", "r²SCAN can give a metal moments that are too large, or that the real one lacks, and can choose the wrong order."], "values": {"log_moment_slope_with_log_volume": 2.09, "hydrostatic_bulk_modulus_GPa": 25.7}, "structure": {"cell": {"a": 5.274, "c": 15.853}, "sites": [["La", "1a", 0, 0, 0], ["La", "2e", 0, 0.5, 0.5], ["La", "2g", 0, 0, 0.3309], ["La", "4i", 0, 0.5, 0.1623], ["Y", "2h", 0.5, 0.5, 0.3314], ["Sc", "1c", 0.5, 0.5, 0]], "relaxed_in": "r²SCAN", "starting_structure": "a calculated one from the Alexandria database"}, "ground_state": {"method": "r²SCAN", "program": "dft", "energy_above_hull_meV_per_atom": 9, "magnetic_order": "antiferromagnetic"}, "notes_on_the_results": {"notes": ["With 2% less and more volume (steps of 0.02 in ln V), and the shape and atoms relaxed, in the same magnetic order, the pressure changes by +0.52 and −0.51 GPa, which is a bulk modulus of 25.7 GPa. Each 1% of volume changes a by 0.31% and c by 0.38%.", "The integral of the spin density's size, which is 0.65 μB per atom, changes by −4.55% when squeezed and by +3.83% when stretched, so d ln m/d ln V is 2.09."]}, "run_times": {"this_property": ["r²SCAN relaxation in a fixed cell, 5 runs (24 atoms, 100 k-points, spin-polarised): from 93 s (2 steps) to 5.5 min (3 steps) on 16 vCPUs, summing to 18 min."]}}